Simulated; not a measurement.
{"formula": "InP", "crystal": "InP", "space_group": "F-43m", "property": "how much a point defect lowers the lattice thermal conductivity", "of": {"defect": "Si on In's site", "site": "4a (0, 0, 0)", "charge": 1, "unpaired_electrons": 0, "guest's_distance_from_that_site_in_r²SCAN_Å": 0.0, "masses_amu": {"Si": 28.1, "In": 114.8}, "1e20_per_cm3_as_percent_of_the_atoms": 0.26}, "series": ["Defects on In's site in InP, at a charge of +1, as scatterers of heat", "Si on In's site in InP, at each charge, as a scatterer of heat", "Si on In's site in different crystals, at a charge of +1, as a scatterer of heat"], "method": {"programs": "VASP 6.6.1 for the forces, phono3py 4.13 for three-phonon scattering and the Boltzmann equation, FourPhonon 1.3 for four-phonon scattering, and our own scripts for the sum over the three lowest branches, isotope scattering (by Tamura's formula), relaxations, force constants and T-matrix", "steps": ["The defect's spin and starting structure were taken from a separate search of ours in VASP, among several structures. By that search's energies in r²SCAN+rVV10, set against HSE06's band edges, this is its stable charge for Fermi levels from 0 to 1.41 eV above the valence-band top, in a gap of 1.42 eV.", "It was relaxed in r²SCAN in supercells of 64 and 216 sites, and from r²SCAN's structure in HSE06 and in PBEsol in 64, each at that method's own lattice constants, in a uniform background charge. Since one k-point can distort a defect in the small supercell, r²SCAN relaxed it there with 4 symmetric ones, and the force that one alone then leaves was taken out of the other two methods' relaxations. Its distances and stretching constants are given for the large supercell in r²SCAN, and for the small one in the other two.", "In each of those, force constants were calculated for the guest and its first neighbours, and for any far-moved or spin-bearing atoms and their neighbours, by moves of ±0.02 Å, with symmetry used for equivalent atoms. In r²SCAN's small supercell that was done for the nearest 17 atoms, out to about the second neighbours, and every method takes the outer ones' part from there. HSE06 and PBEsol take the change from the small supercell to the large one from r²SCAN. Further out, to about 12 Å, the change in the force constants comes from the defect's strain and the pure crystal's third-order constants.", "Each phonon's rate of scattering is the T-matrix's, which holds to all orders for one defect in an endless crystal (after Mingo and others, 2010). It's averaged over the defect's orientations, multiplied by the concentration, and added to the phonon's other rates. A rate that is given for a frequency is a weighted mean over the phonons within about 12% of it, each scaled to it as the fourth power (or within about 20% and as the square, for the pure crystal's). So near a sharp resonance it can be far from the rate at that very frequency. Mass and bonds interfere, so their separate parts don't add up to the whole. A resonance here is a frequency at which one scattering channel's phase shift rises through an odd multiple of π/2, where that channel scatters as strongly as it can. It may be sharp or very broad, and is counted only if the shift goes on by at least 0.1π before it falls back. The shifts are found with the crystal's spectrum smoothed over about 0.2% of its highest frequency, so a resonance that needs a sharper feature of that spectrum, such as a flat band's edge, isn't counted. In 200 tests on coarser grids of frequencies and wavevectors, 96% gave the same result within 3%. In the others the lowest resonance moved by up to 60%, or was found on only one grid.", "The pure crystal was relaxed in each method, at 0 K and with no thermal expansion. HSE06's was relaxed in r²SCAN with the hybrid's change in the forces and stress added, as found in a supercell of 64 atoms.", "Its harmonic force constants come from moving each atom by ±0.02 Å, in r²SCAN in a supercell of 216 atoms. HSE06's and PBEsol's are those, plus the method's own difference from r²SCAN in 64 atoms. Each supercell has one k-point, away from Γ, and a cutoff of 420 eV. The host's In has its d shell in the PAW core. The dipoles' long-range part has VASP's Born charges in PBEsol, and the electronic permittivity in r²SCAN from our DFT code. It's multiplied by 1.01 in HSE06 and 0.87 in PBEsol, as fitted to their distant force constants.", "Its third- and fourth-order constants were fitted to the forces in small, randomly shaken supercells, in r²SCAN and in PBEsol. HSE06 has no fit of its own. It takes r²SCAN's, with the third order multiplied by 1.04, the ratio of the two methods' cubic forces in one shaken supercell.", "The conductivity is the lattice's alone, with three-phonon, four-phonon and natural isotope scattering, and is a mean over directions unless one is named. Relaxation times were summed over a mesh of 29,791 wavevectors, except in the three lowest branches, which our own script summed over 6,000 distinct ones that crowd towards Γ. There the three- and four-phonon rates are interpolated, with the three-phonon ones near Γ calculated on meshes two and four times as fine. For longer waves than were calculated, both are taken to fall as the square of the frequency. What the full solution of the Boltzmann equation adds to the relaxation times' result was taken from a mesh of 9,261 wavevectors, and the tunnelling between branches was added."], "known_error": "This method missed our pass mark against measurements at 300 K. For 11 impurities that give few free carriers, r²SCAN's added thermal resistivity is typically off by a factor of 1.6, either way, where the mark was 1.5. The worst three are off by 2.5 to 3, and the conductivity itself typically by 22%. Of 21 pairs of their samples that differ clearly, 15 are in the right order. A twelfth impurity gave no result. It's much worse for dopants that give free carriers. For five in Si, 3C-SiC and GaN, the measured added resistivity is typically four times r²SCAN's, and can be far more, probably because the carriers' own scattering is left out. So these values aren't those of a crystal with that many free carriers. The change in the force constants is cut off beyond the nearest atoms, in every method alike. Against r²SCAN's own forces for a frozen sound wave, on ten dopants, that put the bonds' part of the scattering off by about 10% in the middle of the acoustic band, and by a typical factor of 1.5 (2.7 at worst) at the lowest frequencies tested, either way. Against published calculations of 12 defects, r²SCAN's added resistivity is within 40% for nine. For three shallow dopants it's about two to four times smaller than theirs, which we haven't explained."}, "results": {"r²SCAN": {"mean_conductivity_at_300_K_without_free_carriers_W_per_m_K": {"pure": 63.4, "1e17 per cm³": 63.3, "1e18 per cm³": 62.2, "1e19 per cm³": 54.3, "1e20 per cm³": 30.7, "1e21 per cm³": 12.5}, "defects_per_cm3_that_lower_it_by": {"a tenth": 6.3e+18, "half": 9.1e+19}, "with_1e20_defects_per_cm3": {"fall_at_300_K_percent": 52, "added_thermal_resistivity_at_300_K_m_K_per_kW": 17, "conductivity_at_300_K_with_part_of_the_scattering_W_per_m_K": {"the change of mass alone": 36.0, "the change of the bonds alone": 38.9}, "other_conductivities_W_per_m_K": {"at 200 K": {"pure": 114, "with_defects": 43.1}, "at 400 K": {"pure": 41.8, "with_defects": 23.9}, "at 600 K": {"pure": 23.1, "with_defects": 16.1}, "with boundaries that limit free paths to 20 nm, at 300 K": {"pure": 5.05, "with_defects": 3.82}, "with boundaries that limit free paths to 100 nm, at 300 K": {"pure": 14.2, "with_defects": 8.55}, "with boundaries that limit free paths to 1000 nm, at 300 K": {"pure": 36.9, "with_defects": 18.2}}, "below_which_half_of_the_heat_is_carried_by_relaxation_times_at_300_K": {"frequency_THz": {"pure": 1.5}, "free_path_nm": {"pure": 620}}, "mean_scattering_rates_of_phonons_at_300_K_per_ns": {"0.5 THz": {"by_the_defects": 0.044, "by_their_mass_alone": 0.028, "by_their_bonds_alone": 0.014, "in_the_pure_crystal": 1.2}, "1 THz": {"by_the_defects": 0.94, "by_their_mass_alone": 0.51, "by_their_bonds_alone": 0.36, "in_the_pure_crystal": 5.0}, "1.5 THz": {"by_the_defects": 8.1, "by_their_mass_alone": 3.4, "by_their_bonds_alone": 5.3, "in_the_pure_crystal": 5.9}, "2 THz": {"by_the_defects": 29, "by_their_mass_alone": 16, "by_their_bonds_alone": 27, "in_the_pure_crystal": 20}}}, "lowest_resonance": {"frequency_THz": 3.1}, "the_guest's_neighbours": [{"to": "4 P", "distance_Å": 2.31, "stretching_constant_eV_per_Å2": 5.8}], "In's_neighbours_in_the_pure_crystal": [{"to": "4 P", "distance_Å": 2.58, "stretching_constant_eV_per_Å2": 5.6}], "principal_stiffnesses_against_moving_that_atom_alone_eV_per_Å2": {"Si": [12.1, 12.1, 12.1], "In in the pure crystal": [9.1, 9.1, 9.1]}}, "HSE06": {"mean_conductivity_at_300_K_without_free_carriers_W_per_m_K": {"pure": 70.2, "1e17 per cm³": 70.0, "1e18 per cm³": 68.7, "1e19 per cm³": 60.0, "1e20 per cm³": 33.9, "1e21 per cm³": 13.5}, "defects_per_cm3_that_lower_it_by": {"a tenth": 6.2e+18, "half": 9.1e+19}, "with_1e20_defects_per_cm3": {"fall_at_300_K_percent": 52, "added_thermal_resistivity_at_300_K_m_K_per_kW": 15, "conductivity_at_300_K_with_part_of_the_scattering_W_per_m_K": {"the change of mass alone": 39.3, "the change of the bonds alone": 44.2}, "other_conductivities_W_per_m_K": {"at 200 K": {"pure": 124, "with_defects": 47.3}, "at 400 K": {"pure": 46.4, "with_defects": 26.4}, "at 600 K": {"pure": 26.5, "with_defects": 18.1}, "with boundaries that limit free paths to 20 nm, at 300 K": {"pure": 5.17, "with_defects": 3.93}, "with boundaries that limit free paths to 100 nm, at 300 K": {"pure": 14.8, "with_defects": 8.96}, "with boundaries that limit free paths to 1000 nm, at 300 K": {"pure": 39.8, "with_defects": 19.7}}, "below_which_half_of_the_heat_is_carried_by_relaxation_times_at_300_K": {"frequency_THz": {"pure": 1.6}, "free_path_nm": {"pure": 690}}, "mean_scattering_rates_of_phonons_at_300_K_per_ns": {"0.5 THz": {"by_the_defects": 0.038, "by_their_mass_alone": 0.025, "by_their_bonds_alone": 0.012, "in_the_pure_crystal": 1.1}, "1 THz": {"by_the_defects": 0.77, "by_their_mass_alone": 0.45, "by_their_bonds_alone": 0.27, "in_the_pure_crystal": 4.9}, "1.5 THz": {"by_the_defects": 6.1, "by_their_mass_alone": 2.8, "by_their_bonds_alone": 3.5, "in_the_pure_crystal": 4.6}, "2 THz": {"by_the_defects": 24, "by_their_mass_alone": 13, "by_their_bonds_alone": 20, "in_the_pure_crystal": 17}}}, "lowest_resonance": {"frequency_THz": 3.2}, "the_guest's_neighbours": [{"to": "4 P", "distance_Å": 2.31, "stretching_constant_eV_per_Å2": 6.0}], "In's_neighbours_in_the_pure_crystal": [{"to": "4 P", "distance_Å": 2.56, "stretching_constant_eV_per_Å2": 5.8}], "principal_stiffnesses_against_moving_that_atom_alone_eV_per_Å2": {"Si": [12.7, 12.7, 12.7], "In in the pure crystal": [9.4, 9.4, 9.4]}}, "PBEsol": {"mean_conductivity_at_300_K_without_free_carriers_W_per_m_K": {"pure": 52.4, "1e17 per cm³": 52.4, "1e18 per cm³": 51.6, "1e19 per cm³": 45.8, "1e20 per cm³": 27.4, "1e21 per cm³": 11.8}, "defects_per_cm3_that_lower_it_by": {"a tenth": 7.4e+18, "half": 1.1e+20}, "with_1e20_defects_per_cm3": {"fall_at_300_K_percent": 48, "added_thermal_resistivity_at_300_K_m_K_per_kW": 17, "conductivity_at_300_K_with_part_of_the_scattering_W_per_m_K": {"the change of mass alone": 31.7, "the change of the bonds alone": 33.7}, "other_conductivities_W_per_m_K": {"at 200 K": {"pure": 97.6, "with_defects": 39.5}, "at 400 K": {"pure": 34.2, "with_defects": 20.9}, "at 600 K": {"pure": 18.5, "with_defects": 13.6}, "with boundaries that limit free paths to 20 nm, at 300 K": {"pure": 4.65, "with_defects": 3.57}, "with boundaries that limit free paths to 100 nm, at 300 K": {"pure": 12.4, "with_defects": 7.77}, "with boundaries that limit free paths to 1000 nm, at 300 K": {"pure": 30.6, "with_defects": 16.2}}, "below_which_half_of_the_heat_is_carried_by_relaxation_times_at_300_K": {"frequency_THz": {"pure": 1.4}, "free_path_nm": {"pure": 630}}, "mean_scattering_rates_of_phonons_at_300_K_per_ns": {"0.5 THz": {"by_the_defects": 0.051, "by_their_mass_alone": 0.033, "by_their_bonds_alone": 0.016, "in_the_pure_crystal": 1.5}, "1 THz": {"by_the_defects": 1.2, "by_their_mass_alone": 0.61, "by_their_bonds_alone": 0.46, "in_the_pure_crystal": 4.5}, "1.5 THz": {"by_the_defects": 11, "by_their_mass_alone": 4.6, "by_their_bonds_alone": 8.0, "in_the_pure_crystal": 9.6}, "2 THz": {"by_the_defects": 39, "by_their_mass_alone": 26, "by_their_bonds_alone": 38, "in_the_pure_crystal": 27}}}, "lowest_resonance": {"frequency_THz": 2.9}, "the_guest's_neighbours": [{"to": "4 P", "distance_Å": 2.31, "stretching_constant_eV_per_Å2": 5.7}], "In's_neighbours_in_the_pure_crystal": [{"to": "4 P", "distance_Å": 2.57, "stretching_constant_eV_per_Å2": 5.6}], "principal_stiffnesses_against_moving_that_atom_alone_eV_per_Å2": {"Si": [11.8, 11.8, 11.8], "In in the pure crystal": [8.9, 8.9, 8.9]}}}, "agreement": "At 300 K, 1e20 of these defects per cm³ lower the mean conductivity by 52% in r²SCAN, 52% in HSE06 and 48% in PBEsol. So the methods agree closely on the added resistivity, whose largest value is 1.14 times the smallest. Beside that of the In that it replaces, the guest's mean stiffness is 33% higher in r²SCAN, 36% higher in HSE06 and 32% higher in PBEsol. In every method the changes of mass and of the bonds scatter about equally. The lowest resonance is at 3.1 THz in r²SCAN, 3.2 THz in HSE06 and 2.9 THz in PBEsol.", "structure": {"host": {"cell_in_Å": {"r²SCAN": {"a": 5.947}, "HSE06": {"a": 5.922}, "PBEsol": {"a": 5.932}}, "sites_in_r²SCAN": [["In", "4a", 0.0, 0.0, 0.0], ["P", "4c", 0.25, 0.25, 0.25]], "starting_structure": "a measured one from the Crystallography Open Database"}, "the_guest's_place_in_r²SCAN_as_fractions_of_the_cell": [0.0, 0.0, 0.0], "nearby_atoms_in_r²SCAN_in_Å_from_the_guest_with_x_along_a_and_y_in_the_plane_of_a_and_b": [["Si", 0.0, 0.0, 0.0], ["P", 1.33, 1.33, 1.33], ["P", -1.33, -1.33, 1.33], ["P", -1.33, 1.33, -1.33], ["P", 1.33, -1.33, -1.33], ["In", 2.93, 2.93, -0.03], ["In", -2.93, -2.93, -0.03], ["In", -2.93, -0.03, -2.93], ["In", 0.03, 2.93, -2.93], ["In", 2.93, -0.03, 2.93], ["In", 0.03, -2.93, 2.93], ["In", 2.93, -2.93, 0.03], ["In", -0.03, -2.93, -2.93], ["In", 2.93, 0.03, -2.93], ["In", -2.93, 2.93, 0.03], ["In", -2.93, 0.03, 2.93], ["In", -0.03, 2.93, 2.93]]}, "notes": {"on all the methods": ["These values are for this defect alone, spread at random, with no clusters or precipitates. The higher concentrations may be far more than the crystal can dissolve.", "A charged defect comes with free carriers or with other defects that balance its charge, and their own scattering is left out, as is any heat that carriers conduct. For a shallow dopant, the free carriers can scatter more than the dopant does.", "The charge's pull on the ions is included only within the supercell. In 16 tests in r²SCAN, carrying it on to 11 Å by Coulomb's law typically raised the added resistivity by about 10% (from −4 to +21%), so it's probably a little low here, unless other charges screen that pull. The rates at the lowest frequencies typically rose by half, and at most nearly threefold, while some others fell. In 56 more tests it moved the lowest resonance by over 10% in about a tenth, and at most by a factor of two.", "Spin–orbit coupling is left out.", "In r²SCAN, the added resistivity at 1e20 per cm³ changes by 1.6% without the finest mesh of wavevectors, by relaxation times, and by 3.3% if the second neighbours' own force constants come from the strain alone.", "The pure crystal's own force constants and scattering rates were calculated once beforehand, in 161 core-hours, which the runs below leave out.", "VASP prints its BRMIX warning once in a charged cell's first, rough run, since that starts from neutral atoms' density. That one is harmless."]}, "run_times": ["r²SCAN relaxation in VASP, 2 runs (64 to 216 atoms): 359 to 588 s each on 32 vCPUs (Intel Xeon).", "r²SCAN relaxation in VASP (64 atoms): 55 s on 16 vCPUs (Intel Xeon).", "r²SCAN force constants in VASP (64 atoms): 533 s on 16 vCPUs (Intel Xeon).", "the change in the force constants, and the supercell's stability, 4 runs: 1 to 2 s each on 4 vCPUs (AMD EPYC).", "r²SCAN force constants in VASP, 2 runs (216 atoms): 984 to 2,113 s each on 32 vCPUs (AMD EPYC).", "the T-matrix, and the Boltzmann equation in phono3py, 3 runs: 483 to 531 s each on 16 vCPUs (AMD EPYC, Intel Xeon).", "the scattering's phase shifts, for any resonances, 3 runs: 90 to 97 s each on 16 vCPUs (AMD EPYC).", "HSE06 relaxation in VASP (64 atoms): 332 s on 16 vCPUs (AMD EPYC).", "HSE06 force constants in VASP (64 atoms): 1,253 s on 16 vCPUs (AMD EPYC).", "PBEsol relaxation in VASP, 2 runs (64 atoms): 292 to 344 s each on 16 vCPUs (AMD EPYC).", "PBEsol force constants in VASP (64 atoms): 515 s on 16 vCPUs (AMD EPYC)."]}